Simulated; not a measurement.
{"formula": "Zr2Ni2GaBi", "space_group": "I-42d", "property": "surface energy and band edges", "of": {"face": "(0 0 1)", "terminations": ["Zr, with GaBi at 0.11 Å beneath it as cut", "2 Ni, with Zr at 1.41 Å beneath it as cut"]}, "method": {"name": "r²SCAN on a slab, with HSE06 for the band edges that are marked so", "program": "dft", "known_error": "In our tests on ten faces, ionisation energies were on average 0.4 eV off in HSE06 and 0.8 in r²SCAN, and up to 1.1 and 1.7 too low (MgO), and seven faces' affinities 0.3 and 0.4 eV off on average, and up to 0.9 and 1.2; the surface energy is untested."}, "notes": ["The slab has no spin, so any moment that Ni would take up at the face is left out.", "The band edges given are the crystal's own.", "The surface stress is rough: in our test on one face of a metal, it went from 0.8 to 1.9 N/m with the mesh and the thickness.", "The slab's two sides differ, so its energy and stress are their means, and any pair of numbers is in the order of the terminations.", "The slab is bare and stoichiometric. A learned potential (PET-OMat) chose its cut and starting positions, from which r²SCAN relaxed it, with its middle held. A reconstruction may have been missed.", "The remaining notes are on the crystal's structure and ground state.", "In an intermetallic compound, boride, carbide or silicide of a transition metal, the gap in r²SCAN can be too wide as well as too narrow."], "caution": "Some of these results are doubtful; see the notes after them.", "structure": {"cell": {"a": 6.074, "c": 12.105}, "sites": [["Zr", "8c", 0, 0, 0.2413], ["Ni", "8d", 0.2399, 0.25, 0.125], ["Ga", "4a", 0, 0, 0], ["Bi", "4b", 0, 0, 0.5]], "relaxed_in": "r²SCAN", "starting_structure": "a calculated one from the Open Quantum Materials Database", "slab": {"atoms": 36, "thickness_A": 18.2, "surface_cell": {"a": 6.07, "b": 6.07, "gamma": 90.0}}}, "values": {"mean_surface_energy_J_per_m2": 1.92, "ionisation_energy_eV": [4.28, 4.45], "electron_affinity_eV": [3.65, 3.83], "ionisation_energy_hse06_eV": [4.36, 4.3], "electron_affinity_hse06_eV": [3.77, 3.71], "work_function_eV": [3.66, 3.83], "mean_tensile_surface_stress_averaged_over_directions_N_per_m": 1.8, "outer_atoms_move_out_from_slab_middle_A": [{"Zr": -0.13}, {"Ni": -0.2}]}, "ground_state": {"method": "r²SCAN", "program": "dft", "energy_above_hull_meV_per_atom": 0, "magnetic_order": "none"}, "notes_on_the_results": {"notes": ["The slab has no gap, because its faces have states of their own or charge passes between them. Moments or a larger reconstruction could open a gap and lower the energy.", "HSE06 was run on a mesh that is coarse for a slab with no gap, so its band edges are less sure.", "The cut breaks 10.8 Zr–Ni (2.53 to 2.72 Å), 5.4 Ni–Bi (2.66 Å), 5.4 Ni–Ga (2.59 Å), 5.4 Zr–Bi (3.13 Å) and 5.4 Zr–Ga (2.92 Å) bonds per nm², for the two new faces together.", "The values leave out spin–orbit coupling, which takes the crystal's gap from 0.63 to 0.62 eV, and can move both band edges.", "Another cut of this face gives 1.91 J/m²."]}, "run_times": {"this_property": ["The learned potential PET-OMat, first guess at the structure, which DFT may not use (12 atoms): 7 s on 4 vCPUs (Intel Xeon).", "The learned potential PET-OMat, screening and relaxations of candidate slabs, 3 runs (at most 128 atoms): from 45 s (1 face) to 3.1 min (13 faces) on 16 vCPUs, summing to 4.7 min.", "r²SCAN single point, 21 runs: from 32 s (24 atoms, 20 k-points, cell with vacuum) to 7.5 min (60 atoms, 56 k-points, cell with vacuum) on 16 vCPUs (Intel Xeon), summing to 41 min.", "r²SCAN single point, 7 runs: from 48 s (12 atoms, 150 k-points) to 2.4 min (24 atoms, 105 k-points) on 4 vCPUs (Intel Xeon), summing to 9.7 min.", "r²SCAN relaxation in a fixed cell, 13 runs (cell with vacuum): from 38 s (24 atoms, 16 k-points, 4 steps) to 3.6 min (60 atoms, 25 k-points, 4 steps) on 16 vCPUs (Intel Xeon), summing to 20 min.", "HSE06 single point with band energies (12 atoms, 75 k-points, bands at 3 k-points): 63 s on 16 vCPUs (Intel Xeon).", "r²SCAN single point with band energies (12 atoms, 75 k-points, bands at 1 k-point): 18 s on 4 vCPUs (Intel Xeon).", "r²SCAN single point with band energies, 2 runs (cell with vacuum): 1.7 min (36 atoms, 20 k-points, bands at 20 k-points) and 3.9 min (72 atoms, 15 k-points, bands at 14 k-points) on 16 vCPUs (Intel Xeon).", "HSE06 single point, 5 runs (cell with vacuum): from 1.8 min (24 atoms, 9 k-points) to 7.8 min (48 atoms, 6 k-points) on 16 vCPUs (Intel Xeon), summing to 23 min.", "Together these used 26 vCPU-hours.", "These runs were for 5 cuts of its faces together."]}}